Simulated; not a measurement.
{"formula": "C2H5N4O3PZn", "space_group": "P2_1/c", "property": "band gap under pressure", "method": {"name": "r²SCAN+rVV10, from cells of slightly less and more volume with the shape and atoms relaxed, at 0 K", "program": "dft", "known_error": "In our tests of r²SCAN on nine mostly stiff crystals without moments, the gap's dE/d ln V was on average 1.0 eV from the measured one and its dE/dP 7 meV per GPa, though a soft crystal's error per GPa can be many times that."}, "notes": ["Its molecules, chains or layers are only weakly bound to one another, so the modulus, and any slope per GPa, is rough.", "The remaining notes are on the crystal's structure and ground state.", "The gap in r²SCAN+rVV10 is typically 20 to 30% too narrow, by our tests."], "caution": "Some of these results are doubtful; see the notes after them.", "structure": {"cell": {"a": 9.785, "b": 7.895, "c": 9.186, "beta": 103.49}, "sites": [["Zn", "4e", 0.1791, 0.098, 0.4633], ["C", "4e", 0.3351, 0.6261, 0.5136], ["C", "4e", 0.4727, 0.2034, 0.4373], ["P", "4e", 0.0187, 0.1771, 0.7092], ["O", "4e", 0.0652, 0.204, 0.8782], ["O", "4e", 0.1269, 0.5964, 0.8341], ["O", "4e", 0.1298, 0.0751, 0.6534], ["N", "4e", 0.2372, 0.5502, 0.5684], ["N", "4e", 0.3498, 0.5858, 0.377], ["N", "4e", 0.3723, 0.1444, 0.4658], ["N", "4e", 0.4194, 0.7393, 0.6023], ["H", "4e", -0.008, 0.6632, 0.3589], ["H", "4e", 0.1677, 0.0295, 0.0022], ["H", "4e", 0.2199, 0.5851, 0.669], ["H", "4e", 0.273, 0.5177, 0.307], ["H", "4e", 0.4054, 0.663, 0.3241]], "relaxed_in": "r²SCAN+rVV10", "starting_structure": "a measured one from the Crystallography Open Database"}, "values": {"gap_slope_with_pressure_meV_per_GPa": -11.6, "gap_slope_with_log_volume_eV": 0.23, "least_direct_gap_slope_with_log_volume_eV": 0.05, "hydrostatic_bulk_modulus_GPa": 19.7}, "ground_state": {"method": "r²SCAN+rVV10", "program": "dft", "energy_above_hull_meV_per_atom": 119, "band_gap_eV": 5.12, "magnetic_order": "none"}, "notes_on_the_results": {"notes": ["With 2% less and more volume (steps of 0.02 in ln V), and the shape and atoms relaxed, the pressure changes by +0.41 and −0.38 GPa, which is a bulk modulus of 19.7 GPa. Each 1% of volume changes a by 0.05%, b by 0.71% and c by 0.20%, and the angles too.", "The r²SCAN+rVV10 gap changes by −4 meV when squeezed and by +5 meV when stretched, so dE/d ln V is 0.23 eV and dE/dP is −11.6 meV per GPa.", "The least direct gap changes by −1 meV when squeezed and by +1 meV when stretched, so its dE/d ln V is 0.05 eV and its dE/dP is −2.4 meV per GPa.", "A slope of under 1 eV in the volume is within the method's error, so even its sign is unsure."]}, "run_times": {"this_property": ["r²SCAN+rVV10 relaxation in a fixed cell, 7 runs (64 atoms, 60 k-points): from 20 s (2 steps) to 1.9 min (8 steps) on 16 vCPUs, summing to 9.6 min.", "r²SCAN+rVV10 single point with band energies, 3 runs (64 atoms, 18 k-points): from 19 s to 71 s (both of those: bands at 49 k-points) on 16 vCPUs, summing to 2.3 min.", "Together these used 3.2 vCPU-hours."]}}